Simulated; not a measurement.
{"formula": "Au2Sn3", "space_group": "C2/m", "property": "plasma frequency and Fermi velocity", "method": {"name": "r²SCAN", "program": "The DFT code and BoltzTraP2 26.3.1", "known_error": "In our tests on 28 metals, its plasma frequencies missed the measured ones by 13% in the median and were mostly too high, most of all in the magnets Fe and FeSn, at 1.7 and 2.6 times the measured."}, "notes": ["BoltzTraP2 interpolated the bands from 10784 irreducible k-points. The sums over the Fermi surface are at 300 K, without spin–orbit coupling. The plasma frequency is Drude's, unscreened. All electrons are taken to have one mean free path λ, which isn't calculated. Correlations that make electrons heavier are left out."], "caution": "The crystal's structure or ground state is in some doubt; see the notes after the results.", "values": {"plasma_frequency_eV": 4.9, "rms_fermi_velocity_1e5_m_per_s": 7.88, "resistivity_times_mean_free_path_1e-16_ohm_m2": 17.1, "lowest_plasma_frequency_eV": 3.82, "highest_plasma_frequency_eV": 5.68, "resistivity_times_mean_free_path_along_best_axis_1e-16_ohm_m2": 13.1, "resistivity_times_mean_free_path_along_worst_axis_1e-16_ohm_m2": 27.1}, "structure": {"cell": {"a": 17.551, "b": 4.312, "c": 10.043, "beta": 97.19}, "sites": [["Au", "4i", 0.1367, 0, 0.4684], ["Au", "4i", 0.1896, 0, 0.1492], ["Au", "4i", 0.4664, 0, 0.1742], ["Sn", "2a", 0, 0, 0], ["Sn", "4i", 0.0293, 0, 0.6525], ["Sn", "4i", 0.2912, 0, 0.3918], ["Sn", "4i", 0.3252, 0, 0.0283], ["Sn", "4i", 0.3816, 0, 0.7222]], "relaxed_in": "r²SCAN", "starting_structure": "a calculated one from the Alexandria database"}, "ground_state": {"method": "r²SCAN", "program": "dft", "energy_above_hull_meV_per_atom": 60, "magnetic_order": "none"}, "notes_on_the_results": {"notes": ["The plasma frequency is 5.68 eV along b, 5.03 at 3° from the normal to the ab plane and 3.82 at 3° from a, with a root mean square of 4.90. On their own k-mesh, these sums have 0.37 states per eV and atom at the Fermi level.", "The resistivity times λ is 13.1 × 10⁻¹⁶ Ω m² along b, 16.0 along c and 27.1 normal to the bc plane, with a harmonic mean of 17.1.", "The remaining notes are on the crystal's structure and ground state.", "Started from a learned potential's guess instead, DFT relaxes the crystal into another form, with space group C2/m and 24.80 Å³ per atom, which is 7 meV per atom lower.", "The crystal lies 60 meV per atom above another structure of this formula, one from our own calculations in space group Pnma."]}, "run_times": {"this_property": ["r²SCAN single point with band energies, 27 runs (15 atoms, 144 k-points): from 35 s (bands at 69 k-points) to 2.4 min (bands at 898 k-points) on 16 vCPUs (Intel Xeon), summing to 38 min.", "BoltzTraP2, band interpolation and Boltzmann transport, 4 runs (15 atoms, 10 bands): from 4 s (69 irreducible k-points) to 11 s (1,231 irreducible k-points) on 4 vCPUs (AMD EPYC), summing to 27 s.", "BoltzTraP2, band interpolation and Boltzmann transport, 2 runs (15 atoms, 10 bands): 40 s (3,692 irreducible k-points) and 4.8 min (10,784 irreducible k-points) on 32 vCPUs (AMD EPYC).", "Together these used 13 vCPU-hours."]}}